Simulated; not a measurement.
{"layers_of": "CH3C", "formula": "C2H3", "series": "Only the coverage changes.", "face": "TaSi₂(10-12)", "about": "Part of a network of reactions for the thermal atomic layer deposition of TaSi2 on itself. The slab was cut from the crystal at rev-vdW-DF2's lattice (a = 4.800, c = 6.586 Å), and is 7.6 Å thick, with its lowest 52% of atoms held and Si outermost. In rev-vdW-DF2 it had the lowest surface energy of 24 endings of 6 low-index faces that aren't polar, each in its smallest cell, at chemical potentials midway between those of the film's equilibria with its two neighbouring solids. In rev-vdW-DF2's tests of this slab with Cl, CO and an adatom, a finer k-mesh than the energies' moved an energy of adsorption by up to 0.009 eV (0.6%), a wider cell (where the site was the same) by 0.01 eV (0.7%), and more held layers by 0.06 eV (3.8%), where the percentages are of those energies' mean size.", "method": "Plane-wave PAW DFT in our DFT code. rev-vdW-DF2 made the structures and vibrations, from starts that learned potentials proposed, and r²SCAN+rVV10, optB88-vdW and RPBE are single points on those structures. optB88-vdW is close kin to rev-vdW-DF2, so their agreement shows little. RPBE has no dispersion, so it binds large fragments too weakly, to the slab and to each other. A star marks what is adsorbed. Energies are electronic, with no zero-point energy unless they say so. PET-MAD ran with D3 dispersion. The slab is Ta27Si60, with its lowest 45 atoms held, in a cell of 1.53 nm² by 25 Å, with a dipole correction. Its k-mesh is 2×2 shifted for structures and 3×3 shifted for energies, which are extrapolated from a Gaussian smearing of 0.2 eV. Each energy had a search for lower electronic states. rev-vdW-DF2's also tested for a magnet, and the other methods have spin only where it found one. Each layer is the lowest that was found with every copy whole and touching the slab, and with no atom of the slab over about 1.8 Å from its site. It has to repeat with the cell, so an order that doesn't fit is missed. Copies may not come within bonding distance, of about 1.25 single bonds, except by metal, Si or B atoms, or as bare P. Nothing here tests a layer against breaking up, or against a compound of the film.", "known_errors": ["Against 9 binding energies of H, O and small molecules on Ru, Rh and Ir, derived from measurements, the mean absolute error was 0.33 eV (29% of the mean size) in rev-vdW-DF2, 0.49 (43%) in r²SCAN+rVV10, 0.33 (29%) in optB88-vdW and 0.29 (25%) in RPBE. In rev-vdW-DF2, all of them were too strong. RPBE's error is mostly that of NH₃ and two alkanes, which it binds too weakly or not at all. In rev-vdW-DF2, 7 differences between them of over 0.2 eV (0.61 on average) were 25% off, and 100% had the right sign. So rev-vdW-DF2 missed our pass mark (0.2 eV and 25%, with differences under 50% off and 85% right in sign). Trends between faces are barely tested. No measured case had a halogen, a precursor or a large ligand, or was on Mo or a compound.", "Against the 7 densest layers seen in vacuum on Ru and Rh, the mean absolute error was 0.10 of a layer (17% of the mean size) in rev-vdW-DF2, 0.14 (23%) in r²SCAN+rVV10, 0.10 (17%) in optB88-vdW and 0.08 (14%) in RPBE. Ours end where one more molecule binds by under 30 kT, partly at assumed temperatures, and Cl's and Br's were 56% and 31% too dense in rev-vdW-DF2, though slow sticking may limit the measured ones. Against 2 measured falls of binding with coverage on Ru, the mean absolute error was 0.18 eV (41% of the mean size) in rev-vdW-DF2, 0.15 (34%) in r²SCAN+rVV10, 0.18 (40%) in optB88-vdW and 0.07 (16%) in RPBE. So rev-vdW-DF2 met our pass mark (20% in the layers, and 0.2 eV and 50% in the falls). No measured case was of a large ligand, or on Mo or a compound.", "For 42 random fragments and faces, a search twice as long from another seed differed by 0.010 eV a copy on average over 216 counts (4% of their mean change with coverage), and 0.24 at worst, where no atom of the slab had moved by over 0.8 Å. Where one had, it was 0.037 eV a copy on average over 69 counts (11% of their mean change with coverage), and 0.23 at worst.", "In 54 random cases with no spin in the narrower cells, VASP's r²SCAN+rVV10 gave the changes in a copy's mean energy with coverage within 0.011 eV of this program's on average (2.4% of their mean size), and 0.05 eV at worst."], "search": "At each count the learned potential PET-MAD began 64 to 112 relaxations, of ordered and random arrangements and of changes to the lowest. Another learned potential also ranked the lowest, with short anneals. DFT relaxed up to 5 of each count, and a lower one may exist.", "reaction": "2 CH4(g) → CH3C* + 2.5 H2(g)", "how_to_read": "A further copy's energy is the mean for those added since the row before. Structures have z from the clean slab's highest atom, and leave out H. Distances between copies leave out H. Only the last listed copy vibrates, with everything else still, and it needn't be a typical one.", "clean_face_in_rev-vdW-DF2": {"sides_Å": [[14.3, 0.0], [-4.64, 10.68]], "repeats_of_its_smallest_cell": 3, "work_function_eV": 4.94, "highest_atoms_Å": "Si 5.92 6.02 -2.36; Si 2.70 2.46 -2.36; Si 9.14 9.58 -2.36; Si 8.87 4.92 -1.91; Si 5.65 1.36 -1.91; Si -2.21 8.48 -1.91; Si 10.40 1.93 -1.41; Si 2.54 9.04 -1.41; Si -0.68 5.49 -1.41; Ta 6.73 8.53 -1.60; Ta 3.51 4.97 -1.60; Ta 0.29 1.41 -1.60; Ta 6.55 3.79 -1.23; Ta 3.32 0.23 -1.23; Ta 9.77 7.35 -1.23; Ta 7.91 0.91 -0.78; Ta 0.05 8.03 -0.78; Ta 11.13 4.47 -0.78; Si 12.21 0.26 -0.68; Si 4.35 7.38 -0.68; Si 1.12 3.83 -0.68; Si 7.38 6.23 -0.38; Si 4.16 2.67 -0.38; Si -3.71 9.79 -0.38; Si 4.90 9.77 -0.04; Si 1.68 6.21 -0.05; Si 12.76 2.65 -0.04; Si 8.87 3.31 0.00; Si 1.00 10.43 0.00; Si -2.22 6.87 0.00"}, "layers": [{"copies": 1, "per_nm²": 0.7, "each_further_copy_eV": {"rev-vdW-DF2": 1.31, "r²SCAN+rVV10": 1.49, "optB88-vdW": 1.29, "RPBE": 2.03, "range": "0.74 eV, 48% of their mean size (0.20 eV without RPBE)", "signs": "agree"}, "in_rev-vdW-DF2": {"copies_by_their_bonds": {"C to 2 Si and 1 Ta": 1}, "bonds_to_the_slab_Å": {"C–Si": "1.85 to 1.90", "C–Ta": "2.27"}, "mean_bader_charge_e": -1.65, "work_function_eV": 4.81, "largest_move_of_a_slab_atom_Å": 0.42, "the_last_copy's_wavenumbers_cm-1": "149 180 201 357 393 605 994 1022 1044 1348 1422 1425 2901 2959 2969", "structure_Å": "C 3.64 6.26 0.29; C 4.15 5.86 1.68"}}, {"copies": 4, "per_nm²": 2.6, "each_further_copy_eV": {"rev-vdW-DF2": 1.35, "r²SCAN+rVV10": 1.55, "optB88-vdW": 1.32, "RPBE": 2.1, "range": "0.78 eV, 49% of their mean size (0.23 eV without RPBE)", "signs": "agree"}, "mean_of_all_copies_eV": {"rev-vdW-DF2": 1.34, "r²SCAN+rVV10": 1.54, "optB88-vdW": 1.32, "RPBE": 2.08}, "in_rev-vdW-DF2": {"copies_by_their_bonds": {"C to 1 Si and 2 Ta": 2, "C to 2 Si and 1 Ta": 2}, "bonds_to_the_slab_Å": {"C–Si": "1.84 to 1.90", "C–Ta": "2.15 to 2.29"}, "to_the_nearest_other_copy_Å": "4.27 to 4.46", "mean_bader_charge_e": -1.53, "work_function_eV": 4.5, "largest_move_of_a_slab_atom_Å": 0.49, "the_last_copy_is_bonded": "C to 1 Si and 2 Ta", "the_last_copy's_wavenumbers_cm-1": "136 174 190 292 378 471 979 996 1046 1340 1409 1426 2902 2958 2966", "structure_Å": "C 8.01 7.69 0.18; C 8.00 8.22 1.60; C 0.39 2.70 0.29; C 0.90 2.33 1.68; C 3.68 6.31 0.30; C 4.16 5.95 1.70; C -0.44 9.70 0.60; C -0.97 9.78 2.03"}}, {"copies": 6, "per_nm²": 3.9, "each_further_copy_eV": {"rev-vdW-DF2": 1.69, "r²SCAN+rVV10": 1.91, "optB88-vdW": 1.66, "RPBE": 2.43, "range": "0.77 eV, 40% of their mean size (0.25 eV without RPBE)", "signs": "agree"}, "mean_of_all_copies_eV": {"rev-vdW-DF2": 1.46, "r²SCAN+rVV10": 1.66, "optB88-vdW": 1.43, "RPBE": 2.2}, "in_rev-vdW-DF2": {"copies_by_their_bonds": {"C to 2 Si and 1 Ta": 3, "C to 1 Si and 2 Ta": 3}, "bonds_to_the_slab_Å": {"C–Si": "1.83 to 1.88", "C–Ta": "2.19 to 2.29"}, "to_the_nearest_other_copy_Å": "4.26 to 4.27", "mean_bader_charge_e": -1.55, "work_function_eV": 4.28, "largest_move_of_a_slab_atom_Å": 0.28, "the_last_copy_is_bonded": "C to 1 Si and 2 Ta", "the_last_copy's_wavenumbers_cm-1": "142 168 184 295 361 454 976 994 1058 1339 1406 1424 2887 2940 2961", "structure_Å": "C 0.44 2.73 0.30; C 0.94 2.36 1.70; C 6.89 9.85 0.30; C 7.38 9.48 1.70; C -0.51 9.70 0.59; C -1.03 9.73 2.01; C 3.66 6.29 0.30; C 4.16 5.92 1.70; C 10.57 6.15 0.59; C 10.05 6.17 2.01; C 7.35 2.59 0.59; C 6.83 2.61 2.01"}}, {"copies": 7, "per_nm²": 4.6, "each_further_copy_eV": {"rev-vdW-DF2": 2.37, "r²SCAN+rVV10": 2.57, "optB88-vdW": 2.32, "RPBE": 3.08, "range": "0.76 eV, 29% of their mean size (0.25 eV without RPBE)", "signs": "agree"}, "mean_of_all_copies_eV": {"rev-vdW-DF2": 1.59, "r²SCAN+rVV10": 1.79, "optB88-vdW": 1.56, "RPBE": 2.32}, "in_rev-vdW-DF2": {"copies_by_their_bonds": {"C to 2 Si and 1 Ta": 4, "C to 1 Si and 2 Ta": 2, "C to 1 Si and 1 Ta": 1}, "bonds_to_the_slab_Å": {"C–Si": "1.82 to 1.97", "C–Ta": "2.00 to 2.36"}, "to_the_nearest_other_copy_Å": "3.26 to 4.25", "mean_bader_charge_e": -1.5, "work_function_eV": 4.18, "largest_move_of_a_slab_atom_Å": 0.32, "the_last_copy_is_bonded": "C to 1 Si and 2 Ta", "the_last_copy's_wavenumbers_cm-1": "141 174 186 298 359 483 984 992 1069 1339 1407 1423 2886 2941 2959", "structure_Å": "C 10.59 6.11 0.60; C 10.19 6.22 2.06; C 6.87 9.86 0.36; C 7.43 9.45 1.72; C 7.27 4.63 0.72; C 6.75 4.33 2.12; C 3.62 6.36 0.32; C 4.02 6.23 1.79; C 8.81 1.77 1.00; C 9.58 1.67 2.27; C 0.46 2.73 0.31; C 0.95 2.35 1.70; C -0.45 9.76 0.60; C -1.00 9.76 2.02"}}, {"copies": 10, "per_nm²": 6.5, "each_further_copy_eV": {"rev-vdW-DF2": 2.37, "r²SCAN+rVV10": 2.52, "optB88-vdW": 2.37, "RPBE": 3.26, "range": "0.89 eV, 34% of their mean size (0.15 eV without RPBE)", "signs": "agree"}, "mean_of_all_copies_eV": {"rev-vdW-DF2": 1.82, "r²SCAN+rVV10": 2.01, "optB88-vdW": 1.8, "RPBE": 2.61}, "in_rev-vdW-DF2": {"copies_by_their_bonds": {"C to 2 Si and 1 Ta": 7, "C to 1 Si and 2 Ta": 1, "C to 2 Si and 2 Ta": 1, "C to 1 Si and 1 Ta": 1}, "bonds_to_the_slab_Å": {"C–Si": "1.81 to 2.11", "C–Ta": "1.98 to 2.51"}, "to_the_nearest_other_copy_Å": "3.13 to 3.89", "mean_bader_charge_e": -1.55, "work_function_eV": 3.86, "largest_move_of_a_slab_atom_Å": 0.7, "the_last_copy_is_bonded": "C to 2 Si and 1 Ta", "the_last_copy's_wavenumbers_cm-1": "146 198 243 270 361 572 977 1017 1040 1338 1402 1408 2822 2924 2956", "structure_Å": "C 0.11 6.20 0.33; C -0.32 5.74 1.71; C 0.43 2.70 0.33; C 0.82 2.15 1.69; C 6.90 9.85 0.34; C 7.46 9.46 1.69; C 10.84 6.23 0.59; C 10.27 6.31 2.01; C -1.77 9.30 0.62; C -1.57 9.42 2.13; C 8.64 1.66 1.05; C 9.25 1.59 2.40; C 7.28 4.64 0.72; C 6.97 4.54 2.21; C 3.60 6.35 0.37; C 3.91 5.86 1.77; C 4.21 1.44 0.88; C 4.04 1.78 2.37; C 1.73 9.44 0.33; C 2.25 9.02 1.70"}}, {"copies": 12, "per_nm²": 7.9, "mean_of_all_copies_eV": {"rev-vdW-DF2": 1.93, "r²SCAN+rVV10": 2.1, "optB88-vdW": 1.91, "RPBE": 2.77}, "in_rev-vdW-DF2": {"copies_by_their_bonds": {"C to 2 Si and 1 Ta": 5, "C to 3 Si and 1 Ta": 3, "C to 1 Si and 2 Ta": 2, "C to 2 Si": 1, "C to 1 Si and 1 Ta": 1}, "bonds_to_the_slab_Å": {"C–Si": "1.79 to 2.15", "C–Ta": "2.00 to 2.70"}, "to_the_nearest_other_copy_Å": "2.87 to 3.14", "mean_bader_charge_e": -1.6, "work_function_eV": 3.68, "largest_move_of_a_slab_atom_Å": 0.9, "the_last_copy_is_bonded": "C to 1 Si and 1 Ta", "the_last_copy's_wavenumbers_cm-1": "158 176 226 342 387 461 931 991 1116 1326 1406 1421 2905 2955 2976", "structure_Å": "C 11.05 5.98 0.57; C 10.62 5.77 2.04; C 0.49 2.74 0.28; C 0.75 2.14 1.66; C 0.29 5.87 0.19; C -0.17 5.57 1.62; C 3.53 9.41 0.23; C 3.06 9.13 1.65; C 7.18 4.79 0.73; C 6.89 4.89 2.23; C 10.64 8.79 0.97; C 10.27 8.98 2.43; C 4.29 1.77 1.01; C 3.91 1.96 2.46; C 0.07 9.64 0.52; C -0.31 9.41 2.00; C 3.68 6.30 0.29; C 3.86 5.72 1.69; C 11.46 2.25 0.19; C 11.09 1.98 1.64; C 6.92 9.84 0.31; C 7.16 9.23 1.68; C 8.17 1.92 1.09; C 8.03 1.88 2.59"}}, {"copies": 13, "per_nm²": 8.5, "mean_of_all_copies_eV": {"rev-vdW-DF2": 2.03, "r²SCAN+rVV10": 2.21, "optB88-vdW": 2.0, "RPBE": 2.87}, "in_rev-vdW-DF2": {"copies_by_their_bonds": {"C to 2 Si and 1 Ta": 5, "C to 1 Si and 2 Ta": 3, "C to 3 Si and 1 Ta": 2, "C to 1 Si and 1 Ta": 2, "C to 2 Si": 1}, "bonds_to_the_slab_Å": {"C–Si": "1.78 to 2.15", "C–Ta": "2.01 to 2.71"}, "to_the_nearest_other_copy_Å": "2.90 to 3.15", "mean_bader_charge_e": -1.53, "work_function_eV": 3.66, "largest_move_of_a_slab_atom_Å": 0.9, "the_last_copy_is_bonded": "C to 1 Si and 2 Ta", "the_last_copy's_wavenumbers_cm-1": "198 241 242 321 377 686 930 981 1016 1334 1422 1431 2909 2977 3020", "structure_Å": "C 11.39 2.24 0.23; C 10.96 1.94 1.65; C 7.51 5.26 0.99; C 7.24 5.49 2.47; C 3.49 9.43 0.15; C 3.07 9.21 1.59; C 4.80 2.14 1.12; C 4.65 2.45 2.59; C 11.71 5.25 1.09; C 11.96 5.08 2.55; C -0.18 9.77 0.64; C -0.60 9.73 2.10; C 6.92 9.83 0.27; C 7.13 9.26 1.67; C 3.76 6.30 0.28; C 4.20 5.74 1.63; C 0.38 3.11 0.49; C 0.71 3.40 1.95; C 1.69 0.44 0.27; C 1.38 0.55 1.75; C 10.43 8.05 0.75; C 10.09 7.96 2.23; C 0.69 7.00 1.16; C 0.74 6.96 2.65; C 8.03 2.43 0.58; C 7.72 2.12 2.05"}}, {"copies": 14, "per_nm²": 9.2, "mean_of_all_copies_eV": {"rev-vdW-DF2": 2.12, "r²SCAN+rVV10": 2.32, "optB88-vdW": 2.09, "RPBE": 3.0}, "in_rev-vdW-DF2": {"copies_by_their_bonds": {"C to 2 Si and 1 Ta": 5, "C to 2 Si and 2 Ta": 3, "C to 1 Si and 2 Ta": 3, "C to 1 Si and 1 Ta": 2, "C to 3 Si": 1}, "bonds_to_the_slab_Å": {"C–Si": "1.82 to 1.99", "C–Ta": "1.98 to 2.72"}, "to_the_nearest_other_copy_Å": "2.88 to 3.10", "mean_bader_charge_e": -1.52, "work_function_eV": 3.73, "largest_move_of_a_slab_atom_Å": 0.74, "the_last_copy_is_bonded": "C to 1 Si and 1 Ta", "the_last_copy's_wavenumbers_cm-1": "133 232 264 352 385 466 907 990 1126 1313 1394 1422 2826 2926 2964", "structure_Å": "C 13.35 1.23 0.42; C 13.52 0.76 1.87; C 5.71 1.99 0.69; C 5.69 2.22 2.21; C 2.09 9.72 0.17; C 2.45 9.23 1.57; C 11.68 3.69 1.12; C 11.58 3.36 2.57; C 5.20 8.31 0.43; C 5.39 7.96 1.91; C 8.11 7.81 0.18; C 8.22 8.35 1.58; C 7.37 4.68 0.90; C 7.15 4.86 2.40; C 0.50 4.16 0.78; C 0.52 4.19 2.32; C -0.87 9.86 0.56; C -1.69 9.58 1.82; C 2.44 1.84 0.20; C 2.39 1.76 1.72; C -0.13 7.00 1.27; C 0.10 7.35 2.74; C 10.83 6.46 0.64; C 10.50 6.38 2.13; C 2.96 6.00 0.36; C 3.60 5.41 1.62; C 8.60 1.79 1.20; C 9.05 1.40 2.57"}}, {"copies": 15, "per_nm²": 9.8, "mean_of_all_copies_eV": {"rev-vdW-DF2": 2.24, "r²SCAN+rVV10": 2.42, "optB88-vdW": 2.2, "RPBE": 3.13}, "in_rev-vdW-DF2": {"copies_by_their_bonds": {"C to 2 Si and 1 Ta": 7, "C to 2 Si and 2 Ta": 3, "C to 2 Si": 1, "C to 1 Si and 2 Ta": 1, "C to 3 Si": 1, "C to 1 Si; C to 1 Si and 2 Ta": 1, "C to 1 Si and 1 Ta": 1}, "bonds_to_the_slab_Å": {"C–Si": "1.81 to 2.38", "C–Ta": "2.04 to 2.61"}, "to_the_nearest_other_copy_Å": "2.78 to 3.06", "mean_bader_charge_e": -1.61, "work_function_eV": 3.66, "largest_move_of_a_slab_atom_Å": 1.67, "the_last_copy_is_bonded": "C to 1 Si and 1 Ta", "the_last_copy's_wavenumbers_cm-1": "148 187 258 343 389 450 900 993 1116 1311 1394 1423 2881 2931 2950", "structure_Å": "C 12.93 1.51 0.69; C 12.91 1.15 2.18; C 5.98 1.86 0.68; C 6.08 2.10 2.20; C 2.04 9.61 0.13; C 2.47 9.20 1.53; C 12.03 4.45 1.16; C 11.38 4.12 2.50; C 5.23 8.29 0.42; C 5.34 7.94 1.91; C 8.19 7.79 0.16; C 8.12 8.28 1.59; C 7.43 4.65 0.86; C 7.31 4.85 2.37; C 0.59 4.05 0.70; C 0.63 3.94 2.25; C 1.03 -0.49 -0.47; C 0.68 -0.33 1.01; C -0.84 9.73 0.73; C -1.03 9.62 2.26; C 2.93 2.06 0.68; C 2.93 1.87 2.18; C 0.13 6.86 1.24; C 0.50 7.02 2.73; C 11.24 7.31 0.87; C 10.81 7.19 2.36; C 3.11 5.92 0.33; C 3.74 5.34 1.60; C 8.75 1.75 1.12; C 9.28 1.36 2.45"}}, {"copies": 16, "per_nm²": 10.5, "mean_of_all_copies_eV": {"rev-vdW-DF2": 2.35, "r²SCAN+rVV10": 2.55, "optB88-vdW": 2.33, "RPBE": 3.29}, "in_rev-vdW-DF2": {"copies_by_their_bonds": {"C to 2 Si and 1 Ta": 5, "C to 3 Si and 1 Ta": 3, "C to 1 Si and 2 Ta": 2, "C to 2 Si and 2 Ta": 2, "C to 3 Si": 1, "C to 1 Si and 1 Ta": 1, "C to 1 Si and 2 Ta; C to 1 Ta; H to 1 Ta": 1, "C to 2 Si": 1}, "bonds_to_the_slab_Å": {"C–Si": "1.79 to 2.23", "C–Ta": "1.98 to 2.74", "H–Ta": "2.19"}, "to_the_nearest_other_copy_Å": "2.78 to 3.12", "mean_bader_charge_e": -1.58, "work_function_eV": 3.42, "largest_move_of_a_slab_atom_Å": 0.98, "the_last_copy_is_bonded": "C to 2 Si and 1 Ta", "the_last_copy's_wavenumbers_cm-1": "209 272 338 385 474 656 956 1026 1031 1355 1447 1467 2949 2980 3076", "structure_Å": "C 0.33 4.28 0.89; C 0.27 4.29 2.45; C 3.32 9.37 0.14; C 2.74 9.20 1.54; C 2.68 6.15 0.40; C 2.89 5.79 1.89; C 4.63 0.91 1.06; C 4.62 0.83 2.57; C 10.87 6.45 0.56; C 10.53 6.38 2.04; C 11.56 3.83 1.15; C 11.54 3.66 2.63; C 5.55 7.64 0.39; C 5.47 7.93 1.93; C 2.08 1.88 0.16; C 1.97 1.90 1.68; C 7.84 2.64 0.32; C 7.46 1.87 1.55; C 8.46 9.08 0.11; C 8.24 8.74 1.59; C 4.85 3.89 0.11; C 5.12 4.13 1.58; C 13.34 1.38 0.50; C 13.58 0.88 1.94; C 7.75 5.46 1.13; C 7.62 5.37 2.64; C 10.33 0.61 0.35; C 10.27 1.10 1.77; C -0.20 7.47 1.06; C -0.13 7.72 2.55; C -2.73 9.44 0.99; C -2.69 9.49 2.53"}}], "denser_layers": "With 17 copies PET-MAD's relaxations left no such layer: two copies came within bonding distance (32 starts). DFT didn't try that count. So the last row is where the search ended, and a real layer may saturate before or after it.", "whether_the_methods_agree_on_further_copies": {"margin_eV": 0.05, "on_each_member's_sign": {"agree": 5, "disagree": 0}, "on_each_pair's_order": {"agree": 8, "disagree": 1, "too_close_to_tell": 1}}, "doubts": ["Some of these results are doubtful; see the notes after them."], "notes_on_the_results": {"doubts": ["With 12, 13, 15, 16 in the cell, atoms of the slab move by up to 1.7 Å, which the listed structures don't show. So those energies include a lifting of atoms or a rebuilding of the face, which wasn't searched for itself. They can lie several eV a cell above the lowest, so no further copy's energy is listed between such a row and the next."]}, "run_times": ["a search for a fragment's layers with the learned potential PET-MAD (177 atoms): 9,042 s on 16 vCPUs (AMD EPYC).", "anneals by molecular dynamics, and relaxations with a learned potential, and not DFT, 10 runs (92 to 167 atoms): 114 to 160 s each on one shared H100.", "relaxations with a learned potential, and not DFT, 10 runs (92 to 167 atoms): 2 to 5 s each on one shared H100.", "rev-vdW-DF2 relaxation of a slab in our DFT code, 42 runs (87 to 167 atoms): 36 to 605 s each on 16 vCPUs (AMD EPYC, Intel Xeon).", "rev-vdW-DF2 single point on a slab in our DFT code, with a search for lower electronic states, 12 runs (87 to 167 atoms): 24 to 480 s each on 16 vCPUs (AMD EPYC).", "r²SCAN+rVV10 single point on a slab in our DFT code, with a search for lower electronic states, 11 runs (87 to 167 atoms): 135 to 396 s each on 16 vCPUs (AMD EPYC).", "optB88-vdW single point on a slab in our DFT code, with a search for lower electronic states, 11 runs (87 to 167 atoms): 43 to 135 s each on 16 vCPUs (AMD EPYC).", "RPBE single point on a slab in our DFT code, with a search for lower electronic states, 11 runs (87 to 167 atoms): 48 to 108 s each on 16 vCPUs (AMD EPYC).", "rev-vdW-DF2 force constants of an adsorbate by finite differences in our DFT code, 10 runs (92 to 167 atoms): 519 to 1,150 s each on 16 vCPUs (AMD EPYC)."]}